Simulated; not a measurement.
{"formula": "CrAs", "space_group": "Pnma", "property": "relaxed structure and ground state", "method": {"name": "rVV10", "program": "VASP 6.6.1", "in_general": "The crystal is relaxed with density functional theory in VASP, a plane-wave PAW code, using rVV10, a nonlocal van der Waals functional, with spin. DFT starts from a learned potential's guess (PET-MAD or PET-OMat) where that lies near the starting structure, and from the starting structure too where the guess goes far. A few collinear magnetic orders are tried wherever a moment survives, and the relaxation keeps the starting symmetry unless such an order lowers it. All this is at 0 K, for perfectly ordered crystals, without zero-point energy, spin–orbit coupling or a Hubbard U. VASP gives the energies, forces and stresses, and our own optimiser moves the atoms and the cell, with the stress corrected for the finite cutoff.", "caveats": ["This functional's exchange is a GGA's, which makes a magnetic insulator's gap far too narrow, or closes it. In our test rev-vdW-DF2 gave NiCl₂ 1.0 eV, where HSE06 gave 4.2."]}, "notes": ["This functional's exchange is a GGA's, which makes a magnetic insulator's gap far too narrow, or closes it. In our test rev-vdW-DF2 gave NiCl₂ 1.0 eV, where HSE06 gave 4.2."], "caution": "Some of these results are doubtful; see the notes after them.", "structure": {"cell": {"a": 5.574, "b": 3.688, "c": 6.217}, "sites": [["Cr", "4c", 0.0105, 0.25, 0.2049], ["As", "4c", 0.2014, 0.25, 0.5832]], "relaxed_in": "rVV10", "starting_structure": "a measured one from the Crystallography Open Database", "before_relaxation": {"space_group": "Pnma", "cell": {"a": 5.741, "b": 3.486, "c": 6.222}, "sites": [["Cr", "4c", 0.01, 0.25, 0.19], ["As", "4c", 0.2, 0.25, 0.58]]}}, "values": {"volume_Å3_per_atom": 15.98, "density_g_per_cm3": 6.6, "formation_energy_eV_per_atom": -0.094, "band_gap_eV": 0.0, "magnetic_order": "antiferromagnetic", "net_spin_moment_μB_per_formula_unit": 0.0, "largest_atomic_spin_moment_μB": 2.13}, "measured": ["Measured at an unlisted temperature: a = 5.741 Å, b = 3.486 Å and c = 6.222 Å (Wyckoff, Crystal Structures, volume 1, 1963; COD 9008929). The relaxed volume is 2.6% larger. In the measured cell, the relaxed fractional coordinates put every atom within 0.10 Å of its measured place."], "notes_on_the_results": {"notes": ["Relaxed CrAs: space group Pnma, 8 atoms in the primitive cell, 15.98 Å³ per atom, 6.60 g/cm³", "Neighbours: Cr has 6 As (1 at 2.48, 4 at 2.56 and 1 at 2.58 Å) and 4 Cr (2 at 2.84 and 2 at 3.15 Å) [CrAs₆ octahedron, angles 74 to 103°]. As has 6 Cr (1 at 2.48, 4 at 2.56 and 1 at 2.58 Å).", "Formation energy: −0.094 eV per atom, from antiferromagnetic bcc Cr (space group Im-3m) and grey As (space group R-3m).", "Magnetism: antiferromagnetic, with no net moment. Spins are opposed in all of the Cr–Cr pairs at 2.84 Å and in all at 3.15 Å. The spins form alternating (101) layers, 1.7 to 2.4 Å apart. The moments within atomic spheres, whose radii are about 0.4 of each atom's shortest bond and so grow with it, are Cr ±2.13 μB.", "This is the lowest state found from 15 collinear starts. On the structure relaxed from parallel spins, rougher runs with fewer k-points give the states these energies in meV per Cr, by the share of Cr–Cr pairs that are opposed: half at 2.86 Å, all at 3.37 Å and all at 5.69 Å, −28; half at 2.86 Å, all at 3.37 Å and none at 5.69 Å, −26; this order (all at 2.86 Å, all at 3.37 Å and none at 5.69 Å), −14.2; parallel, 0. With each relaxed and with the full k-points, this state lies 49 meV per Cr below parallel spins. The order that is lowest in the list ends 4.0 meV per Cr above this one. The list leaves out further states, from +23 up.", "By our own fit to the orders' energies, the couplings compete. So a non-collinear order, which this search leaves out, may be lower.", "This order ends lower than in the list, after a relaxation that strains the crystal by up to 2.0% and shifts atoms by up to 0.13 Å.", "Band gap (rVV10): none, so it is a metal. The density of states at the Fermi level, averaged over about 0.1 eV, is 0.44 per eV per atom."], "on_the_method": {"caveats": ["By our own fit to the orders' energies, the couplings compete. So a non-collinear order, which this search leaves out, may be lower."]}}, "run_times": {"this_calculation": ["VASP, rVV10 single point, 13 runs (8 atoms): from 46 s (54 k-points, spin-polarised, light settings) to 3.6 min (360 k-points, spin-polarised) on 16 vCPUs, summing to 27 min.", "VASP, rVV10 single point, 11 runs (16 atoms, spin-polarised): from 2.5 min (100 k-points, light settings) to 9.5 min (192 k-points) on 32 vCPUs, summing to 55 min.", "The learned potential PET-OMat, finite-difference Hessian to precondition DFT's relaxation, 7 runs: from 8 s (16 atoms) to 11 s (8 atoms) on 4 vCPUs (Intel Xeon), summing to 62 s.", "VASP, rVV10 relaxation, 5 runs (8 atoms, spin-polarised): from 9.8 min (144 k-points, 4 steps) to 22 min (144 k-points, 7 steps) on 16 vCPUs, summing to 68 min.", "VASP, rVV10 relaxation, 2 runs (16 atoms, spin-polarised, 5 steps): 14 min (72 k-points) and 15 min (80 k-points) on 32 vCPUs.", "VASP, rVV10 single point with band energies (8 atoms, 384 k-points, bands at 176 k-points, spin-polarised): 6.1 min on 16 vCPUs (AMD EPYC).", "Together these used 72 vCPU-hours."]}}